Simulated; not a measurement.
{"material": "amorphous C₅₆Si₄₄ at 2.299 g/cm³", "family": "covalent amorphous films", "design": {"base": "Si", "second": "C", "second_percent": 56, "third": null, "third_percent": 0, "fourth": null, "fourth_percent": 0, "packing": 87}, "nominal_atomic_percent": {"C": 56.0, "Si": 44.0}, "method": "One cell of this glass, which learned potentials quenched from the melt and DFT then relaxed. One cell's values scatter about the glass's. Springs hindered gas molecules from forming while it was hot, and where there is Si they also hinder any O from bonding to C or H. The density is an input. So fast a quench leaves far more dangling bonds than a real film has, and the composition may really crystallise or unmix. VASP then calculated the cells in r²SCAN+rVV10 at one k-point, without spin. A cell counts as relaxed if no force is over 0.15 eV/Å. A learned potential proposes how the ions follow a strain or a field, and directions in which it slides are pinned. That can leave one cell's modulus a fifth too high. The moduli are Voigt's averages, an upper bound. Neighbours are counted within 0.4 Å of the sum of their covalent radii but not across four-membered rings, and their means are over the atoms other than hydrogen. The mean bond length averages each kind of bond's median, and leaves out bonds to hydrogen. The formation energy is from the elements' crystals and molecules, whose runs had their own cutoff and k-meshes, with no correction. The electrons' responses are plain r²SCAN's. The spectrum is of independent electrons on a finer mesh, with the empty bands raised by HSE06's shift. The index is at 633 nm, from ε∞ in a finite field, with that spectrum's dispersion. A defect's absorption can pull a cell's index below √ε∞.", "check_against_measurements": {"summary": "Against measurements on deposited films, at their measured densities, this method's mean error, and its root-mean-square error in a change, were: Young's modulus 15% high and 31% (9 cases, and 4 with no value); index 31% high and 76% (10 cases, and 7 with no value); dielectric constant κ 4% low and 23% (13 cases, and 1 with no value). Over amorphous materials of all sorts, they were 1% high and 2% for 50 bond lengths, and 1% high and 13% for 53 coordination numbers. The index did no better than predicting no change. No formation energy or thermal conductivity was compared.", "properties": {"Young's modulus": {"bar": "missed, with an error in a change of 31%, against a bar of 22% and 143% for predicting no change", "least_change_taken_as_resolved": "37%"}, "dielectric constant κ": {"bar": "missed, with an error in a change of 23%, against a bar of 15% and 40% for predicting no change", "least_change_taken_as_resolved": "27%"}, "mean bond length": {"bar": "missed, with an error in a change of 2.7% among films, against a bar of 2% and 22% for predicting no change", "least_change_taken_as_resolved": "4%"}, "mean coordination number": {"bar": "missed, with an error in a change of 13% (15% among films), against a bar of 10% and 69% for predicting no change", "least_change_taken_as_resolved": "17%"}}, "failed": {"refractive index": "an error in a change of 76%, against a bar of 3.5% and 18% for predicting no change"}}, "atoms_in_the_cell": {"C": 56, "Si": 44}, "density_g_per_cm3": 2.299, "youngs_modulus_gpa": 190.507, "mean_coordination": 3.7, "mean_bond_length_angstrom": 1.871, "formation_energy_ev_per_atom": 0.418, "pressure_gpa": -6.55, "bulk_modulus_gpa": 107.487, "shear_modulus_gpa": 79.074, "failures": [], "structure_from_the_learned_potential": {"cubic_cell_side_angstrom": 11.129, "positions_angstrom": {"C": [[9.106, 8.756, 9.608], [1.107, 7.154, 5.798], [0.897, 1.734, 6.981], [2.502, 7.579, 8.38], [6.893, 1.39, 5.76], [1.526, 2.67, 1.109], [6.316, 4.121, 10.975], [6.886, 9.681, 2.378], [7.185, 5.667, 7.33], [9.198, 9.653, 3.992], [0.085, 4.066, 5.316], [9.246, 3.982, 2.904], [9.526, 7.773, 1.219], [5.829, 5.662, 4.398], [3.391, 8.157, 3.522], [9.778, 6.797, 4.129], [11.016, 8.944, 7.389], [9.763, 10.562, 1.128], [5.75, 11.01, 8.222], [6.012, 9.617, 1.118], [2.662, 0.243, 1.214], [2.944, 2.175, 9.381], [1.699, 4.738, 7.761], [2.74, 10.358, 8.449], [1.706, 5.715, 1.797], [10.14, 1.519, 4.99], [4.337, 1.863, 10.062], [10.268, 4.595, 2.183], [7.763, 8.844, 6.841], [7.989, 3.705, 5.576], [7.828, 4.171, 2.495], [5.394, 1.191, 3.148], [8.971, 0.459, 8.007], [9.787, 3.21, 7.854], [4.015, 6.031, 6.221], [5.49, 7.769, 8.208], [1.994, 1.217, 3.779], [6.349, 9.51, 3.81], [4.637, 4.508, 8.694], [6.619, 6.681, 1.35], [4.773, 5.862, 5.173], [10.612, 0.402, 2.081], [7.158, 2.646, 8.518], [3.581, 9.952, 9.734], [7.19, 2.562, 5.098], [8.947, 2.541, 11.029], [0.844, 9.325, 10.439], [5.979, 10.772, 0.388], [4.832, 10.17, 5.822], [3.901, 7.622, 2.387], [4.334, 7.037, 10.907], [0.101, 8.241, 6.24], [8.257, 6.782, 4.345], [8.287, 7.68, 9.68], [8.094, 1.258, 2.602], [1.038, 6.443, 2.861]], "Si": [[5.009, 0.051, 9.957], [6.615, 0.369, 1.984], [2.306, 6.363, 7.051], [9.23, 1.278, 1.133], [2.829, 1.879, 0.158], [10.547, 8.52, 4.505], [4.088, 11.115, 7.198], [8.055, 3.909, 7.452], [10.29, 9.156, 11.106], [0.806, 4.178, 1.572], [3.554, 0.506, 3.042], [10.12, 1.483, 6.939], [7.025, 5.938, 3.004], [6.907, 2.552, 3.238], [0.919, 1.833, 5.071], [1.208, 1.098, 2.096], [9.661, 3.323, 4.678], [0.144, 5.799, 4.772], [1.33, 8.943, 8.649], [9.242, 9.684, 7.886], [5.988, 0.156, 4.724], [8.766, 9.305, 2.157], [8.254, 6.691, 0.281], [7.773, 8.672, 4.876], [5.442, 5.57, 0.33], [4.437, 9.522, 4.151], [3.994, 8.004, 9.336], [5.936, 9.367, 7.248], [10.361, 6.533, 2.386], [7.368, 5.519, 5.47], [9.515, 0.405, 3.644], [1.641, 7.761, 3.999], [7.122, 1.034, 7.596], [2.299, 10.097, 11.087], [2.98, 3.923, 8.652], [7.989, 4.072, 0.513], [5.278, 7.941, 1.149], [8.89, 2.199, 9.24], [5.664, 3.241, 9.548], [3.319, 6.276, 1.257], [5.254, 5.859, 7.672], [7.333, 7.378, 8.067], [2.255, 1.077, 8.053], [0.375, 3.681, 7.145]]}}, "structure_relaxed_by_dft": {"cubic_cell_side_angstrom": 11.129, "positions_angstrom": {"C": [[9.124, 8.757, 9.619], [1.121, 7.163, 5.795], [0.89, 1.76, 6.987], [2.523, 7.581, 8.373], [6.911, 1.37, 5.759], [1.574, 2.664, 1.138], [6.313, 4.118, 10.963], [6.887, 9.636, 2.362], [7.19, 5.659, 7.304], [9.182, 9.639, 3.988], [0.143, 3.98, 5.286], [9.251, 3.966, 2.909], [9.539, 7.765, 1.232], [5.805, 5.687, 4.35], [3.3, 8.339, 3.497], [9.781, 6.781, 4.151], [11.027, 8.959, 7.434], [9.729, 10.559, 1.112], [5.766, 10.989, 8.229], [6.006, 9.59, 1.076], [2.684, 0.226, 1.247], [2.931, 2.147, 9.387], [1.689, 4.755, 7.79], [2.783, 10.244, 8.465], [1.72, 5.744, 1.834], [10.127, 1.499, 4.999], [4.371, 1.846, 10.069], [10.303, 4.599, 2.234], [7.788, 8.833, 6.845], [7.988, 3.707, 5.567], [7.815, 4.18, 2.492], [5.384, 1.154, 3.143], [8.966, 0.458, 8.043], [9.778, 3.225, 7.871], [4.002, 6.05, 6.189], [5.504, 7.747, 8.201], [1.984, 1.303, 3.74], [6.352, 9.491, 3.809], [4.647, 4.475, 8.634], [6.59, 6.684, 1.323], [4.769, 5.878, 5.146], [10.611, 0.352, 2.105], [7.157, 2.647, 8.515], [3.625, 9.88, 9.794], [7.182, 2.551, 5.092], [8.936, 2.526, 11.042], [0.879, 9.268, 10.495], [6.003, 10.777, 0.385], [4.856, 10.153, 5.861], [3.697, 7.907, 2.252], [4.272, 6.934, 10.923], [0.094, 8.249, 6.273], [8.229, 6.781, 4.324], [8.318, 7.645, 9.678], [8.094, 1.245, 2.624], [1.061, 6.403, 2.977]], "Si": [[5.04, 0.028, 9.955], [6.626, 0.325, 1.997], [2.302, 6.335, 7.024], [9.197, 1.245, 1.125], [2.891, 1.849, 0.154], [10.514, 8.521, 4.552], [4.083, 11.062, 7.241], [8.053, 3.9, 7.445], [10.283, 9.136, 11.111], [0.841, 4.172, 1.626], [3.546, 0.556, 3.026], [10.104, 1.48, 6.946], [7.033, 5.931, 2.975], [6.913, 2.555, 3.235], [0.871, 1.996, 5.071], [1.176, 1.059, 2.073], [9.641, 3.276, 4.67], [0.211, 5.761, 4.703], [1.33, 8.959, 8.681], [9.26, 9.679, 7.912], [5.981, 0.153, 4.732], [8.751, 9.28, 2.162], [8.287, 6.67, 0.26], [7.771, 8.651, 4.874], [5.571, 5.642, 0.151], [4.504, 9.451, 4.229], [4.052, 8.0, 9.354], [5.982, 9.353, 7.261], [10.337, 6.522, 2.398], [7.371, 5.505, 5.449], [9.501, 0.382, 3.659], [1.587, 7.864, 4.031], [7.138, 1.028, 7.602], [2.356, 10.02, 0.032], [2.991, 3.912, 8.657], [8.011, 4.069, 0.527], [5.233, 7.942, 1.16], [8.881, 2.188, 9.25], [5.667, 3.22, 9.526], [2.883, 6.837, 1.038], [5.29, 5.86, 7.647], [7.378, 7.366, 8.072], [2.289, 1.078, 7.997], [0.352, 3.667, 7.195]]}}, "run_times": ["melt and quenches on learned NEPs in LAMMPS, and an anneal on PET-MAD-S 1.6, 6 runs (100 atoms): 4,031 to 7,382 s each on 4 vCPUs (AMD EPYC).", "r²SCAN+rVV10 relaxation in VASP, 6 runs (100 atoms): 461 to 872 s each on 16 vCPUs (AMD EPYC).", "r²SCAN response to a field in VASP, with no result: 80 s on 16 vCPUs (AMD EPYC).", "r²SCAN+rVV10 elastic constants in VASP, 6 runs (100 atoms): 714 to 1,372 s each on 16 vCPUs (AMD EPYC).", "HSE06 levels in VASP, 4 runs (100 atoms): 117 to 142 s each on 16 vCPUs (AMD EPYC).", "r²SCAN optical spectrum in VASP, 4 runs (100 atoms): 443 to 755 s each on 16 vCPUs (AMD EPYC).", "r²SCAN response to a field in VASP, 3 runs (100 atoms): 1,211 to 1,572 s each on 16 vCPUs (AMD EPYC).", "r²SCAN response to a field in VASP (again, by damped steps, as the Born charges had missed their sum rule), 2 runs (100 atoms): 5,694 to 6,620 s each on 16 vCPUs (AMD EPYC).", "r²SCAN+rVV10 force constants in VASP, 2 runs (100 atoms): 508 to 800 s each on 16 vCPUs (AMD EPYC).", "r²SCAN response to a field in VASP (again, by damped steps, as the Born charges had missed their sum rule), with no result: 11,357 s on 16 vCPUs (AMD EPYC)."]}